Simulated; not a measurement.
{"material": "amorphous Ti₀.₈Be₀.₂O₁.₈ on 4H-SiC", "family": "amorphous insulators on GaN and silicon carbide", "design": {"channel": "4H-SiC", "host": "Ti", "guest": "Be", "share": 0.2, "nitrogen": 0}, "what": "one cell of amorphous Ti₀.₈Be₀.₂O₁.₈", "formula": "Be8Ti32O72", "method": "Quenched from the melt with the learned potential PET-MAD, which also gave the vibrations, and relaxed with its cell in r²SCAN (our DFT code). The gap with vibrations is from one snapshot, so its difference from the gap at rest is noisy. A gap is at Γ. It passes over one filled level for every 20 anions, and up to as many empty ones that are spread over fewer than ten atoms. Our DFT code is version 0.2.0, and VASP is version 6.6.1, in our patched build r10. PET-MAD gives forces in two ways, as the gradient of its energy and by a quicker direct prediction, which needn't agree with it. This cell was quenched with the gradient, and the glasses in the method's own check against measurements with the direct forces. The optical permittivity is from r²SCAN in VASP.", "check_against_measurements": {"summary": "Barriers for holes were compared with 18 photoemission values from three groups, mostly of simple oxides on GaN. A change of insulator within one group's values was 0.63 eV off, against 1.03 eV for predicting no change, but among the metal oxides alone it was hardly better than predicting no change. Barriers for electrons failed the same check (1.6 eV off, no better than no change), and oxynitrides, the interface's own dipole and the other properties are unchecked.", "properties": {"barrier for holes": {"bar": "missed, with an error in a change of 0.63 eV, where 0.5 was allowed and predicting no change gives 1.03", "least_change_taken_as_resolved": "0.65 eV"}}, "failed": {"barrier for electrons": "an error in a change of 1.63 eV, against a bar of 0.50 and 1.60 for predicting no change"}}, "known_limit": "Against 12 measured cases on GaN and SiC, ten of this method's conduction edges were within about 0.8 eV, as often high as low. MgO's was about 3 eV too low, and that of an oxide of Al and Ti 1.5 eV too high. So a change in the barrier for electrons between insulators was no better than predicting none.", "caveats": ["By our own rule, a cell is partly crystallised if its cations' strongest Bragg peak is over half a perfect crystal's. Glassy ones have 0.15 to 0.4 of it, and some lie between.", "The hybrid's gaps of these glasses can miss those of real films by about 2 eV either way. Silica's is 9.9 eV against a measured 8.9 (Afanas'ev and Stesmans, 2000), and MgO's barriers on GaN are 2.3 eV for holes and 0.1 for electrons, against a measured 1.2 and 2.8 (Supardan and colleagues, 2019)."], "quench_ps": 14.4, "partly_crystallised": false, "density_g_cm3": 3.334, "optical_permittivity_zz": 4.763, "gap_ev": {"r2scan": 3.295, "hse06": 4.526, "dielectric_dependent_pbe0": 4.9, "dielectric_dependent_pbe0_with_vibrations": 4.574}, "cations": {"Be": {"anions_around": 3.875, "median_bond_angstrom": 1.635}, "Ti": {"anions_around": 5.344, "median_bond_angstrom": 1.921}}, "largest_force_left_ev_angstrom": 0.048, "structure_from_learned_potential": {"lattice_angstrom": [[11.163, 0.0, 0.0], [0.0, 11.163, 0.0], [0.0, 0.0, 11.163]], "sites_fractional": [["O", 0.2511, 0.6349, 0.4746], ["O", 0.388, 0.6796, 0.9363], ["O", 0.0274, 0.792, 0.5129], ["Ti", 0.1446, 0.1614, 0.2235], ["O", 0.8285, 0.5371, 0.604], ["Ti", 0.8861, 0.2934, 0.1148], ["Ti", 0.3789, 0.5476, 0.8488], ["O", 0.2491, 0.8912, 0.4484], ["Ti", 0.9738, 0.1177, 0.4681], ["O", 0.1375, 0.2741, 0.7633], ["O", 0.5005, 0.2742, 0.7423], ["O", 0.8358, 0.6353, 0.1438], ["O", 0.2078, 0.8432, 0.0125], ["O", 0.6303, 0.7954, 0.6681], ["O", 0.9354, 0.4115, 0.2096], ["Ti", 0.0278, 0.7119, 0.7818], ["Ti", 0.4857, 0.8822, 0.7046], ["Ti", 0.5377, 0.0146, 0.9394], ["O", 0.7365, 0.9501, 0.2744], ["Ti", 0.5496, 0.554, 0.2575], ["O", 0.3973, 0.778, 0.5792], ["Be", 0.7052, 0.2139, 0.5162], ["Ti", 0.3119, 0.8941, 0.1533], ["Ti", 0.7125, 0.4984, 0.4733], ["O", 0.8339, 0.1863, 0.4511], ["O", 0.5058, 0.1896, 0.9711], ["O", 0.9567, 0.314, 0.9725], ["O", 0.0194, 0.8721, 0.864], ["Ti", 0.8648, 0.0347, 0.2235], ["O", 0.667, 0.0504, 0.0265], ["O", 0.3296, 0.2414, 0.3725], ["O", 0.2275, 0.5074, 0.3008], ["Be", 0.4875, 0.2875, 0.8754], ["O", 0.9955, 0.1684, 0.1602], ["O", 0.4848, 0.4251, 0.9169], ["O", 0.9674, 0.4187, 0.7648], ["Ti", 0.93, 0.6416, 0.515], ["O", 0.9721, 0.008, 0.3474], ["Be", 0.4286, 0.8121, 0.9214], ["O", 0.7699, 0.944, 0.7991], ["O", 0.7175, 0.3535, 0.56], ["Be", 0.2961, 0.6402, 0.3156], ["O", 0.5836, 0.8358, 0.4387], ["O", 0.8265, 0.5724, 0.3831], ["O", 0.3188, 0.1901, 0.6177], ["Ti", 0.2813, 0.4247, 0.1726], ["Ti", 0.817, 0.0687, 0.7027], ["Ti", 0.4351, 0.5839, 0.5319], ["Be", 0.9086, 0.8678, 0.5244], ["O", 0.4588, 0.9945, 0.5688], ["O", 0.4342, 0.4358, 0.4851], ["O", 0.539, 0.2075, 0.2309], ["Ti", 0.9888, 0.249, 0.8278], ["O", 0.2596, 0.5232, 0.0473], ["Ti", 0.1938, 0.7784, 0.5437], ["Ti", 0.6408, 0.4683, 0.9539], ["O", 0.8652, 0.7178, 0.7542], ["O", 0.1971, 0.0524, 0.7998], ["O", 0.6073, 0.6158, 0.5184], ["O", 0.085, 0.6501, 0.914], ["O", 0.0653, 0.6408, 0.1602], ["O", 0.7138, 0.4117, 0.8165], ["O", 0.2207, 0.0174, 0.1995], ["O", 0.5602, 0.8495, 0.8697], ["Ti", 0.422, 0.8887, 0.4534], ["Be", 0.1957, 0.1524, 0.699], ["O", 0.7915, 0.806, 0.9682], ["O", 0.5942, 0.5571, 0.0951], ["O", 0.7788, 0.1782, 0.1833], ["O", 0.6019, 0.8256, 0.1049], ["O", 0.8111, 0.7713, 0.5085], ["Ti", 0.1197, 0.4448, 0.6981], ["O", 0.9225, 0.0949, 0.8585], ["Be", 0.6666, 0.7605, 0.5303], ["O", 0.9067, 0.9947, 0.5847], ["Ti", 0.4951, 0.1602, 0.6384], ["O", 0.8736, 0.2349, 0.7001], ["O", 0.9196, 0.9598, 0.0924], ["Ti", 0.8893, 0.9404, 0.935], ["O", 0.5577, 0.2152, 0.4789], ["O", 0.5091, 0.0438, 0.7733], ["O", 0.7116, 0.3442, 0.0503], ["O", 0.4359, 0.5751, 0.7017], ["Ti", 0.7215, 0.7692, 0.8134], ["O", 0.0551, 0.5996, 0.648], ["O", 0.6824, 0.1212, 0.6306], ["Ti", 0.6071, 0.8522, 0.269], ["O", 0.2326, 0.4943, 0.7946], ["Ti", 0.8116, 0.3963, 0.6943], ["O", 0.2174, 0.2777, 0.1414], ["O", 0.4342, 0.634, 0.3463], ["O", 0.4143, 0.935, 0.0214], ["O", 0.2757, 0.7364, 0.2041], ["O", 0.4407, 0.9094, 0.2771], ["Ti", 0.6273, 0.2008, 0.1], ["Ti", 0.6993, 0.6985, 0.0778], ["Ti", 0.4824, 0.3018, 0.3598], ["Ti", 0.9418, 0.5688, 0.245], ["O", 0.4376, 0.4217, 0.2176], ["Be", 0.1642, 0.5222, 0.4309], ["O", 0.168, 0.4083, 0.5349], ["O", 0.0973, 0.2136, 0.3746], ["O", 0.3544, 0.8614, 0.805], ["O", 0.6787, 0.6275, 0.9088], ["O", 0.6268, 0.4326, 0.3417], ["Ti", 0.1797, 0.6733, 0.0573], ["Ti", 0.1958, 0.9054, 0.846], ["O", 0.1081, 0.1444, 0.5792], ["O", 0.1615, 0.8021, 0.7106], ["Ti", 0.2188, 0.2499, 0.4967], ["O", 0.0346, 0.5753, 0.4027], ["O", 0.6508, 0.6886, 0.2634]]}, "structure_after_r2scan": {"lattice_angstrom": [[11.152, 0.152, 0.176], [0.152, 11.155, 0.192], [0.176, 0.192, 11.042]], "sites_fractional": [["O", 0.2504, 0.6379, 0.4751], ["O", 0.3738, 0.679, 0.9399], ["O", 0.0312, 0.7945, 0.507], ["Ti", 0.147, 0.1602, 0.2199], ["O", 0.8263, 0.5402, 0.6023], ["Ti", 0.8856, 0.2919, 0.1255], ["Ti", 0.3725, 0.5451, 0.8542], ["O", 0.2499, 0.9023, 0.446], ["Ti", 0.9745, 0.1149, 0.4781], ["O", 0.136, 0.2751, 0.7692], ["O", 0.4882, 0.2712, 0.7455], ["O", 0.8332, 0.6108, 0.1315], ["O", 0.2039, 0.8474, 0.0135], ["O", 0.6357, 0.7994, 0.6596], ["O", 0.9439, 0.403, 0.2209], ["Ti", 0.0286, 0.7191, 0.7801], ["Ti", 0.4848, 0.8802, 0.7023], ["Ti", 0.562, 0.9928, 0.9409], ["O", 0.7301, 0.9528, 0.2706], ["Ti", 0.5487, 0.5555, 0.2534], ["O", 0.3993, 0.7805, 0.5747], ["Be", 0.7068, 0.2192, 0.5193], ["Ti", 0.3124, 0.8916, 0.1485], ["Ti", 0.7131, 0.504, 0.4692], ["O", 0.8383, 0.1892, 0.4518], ["O", 0.5179, 0.1798, 0.9727], ["O", 0.9522, 0.3074, 0.9777], ["O", 0.0115, 0.8768, 0.8631], ["Ti", 0.8653, 0.0286, 0.2322], ["O", 0.6879, 0.0484, 0.0225], ["O", 0.3324, 0.2565, 0.3735], ["O", 0.2299, 0.5093, 0.3059], ["Be", 0.4891, 0.283, 0.8807], ["O", 0.9942, 0.1604, 0.1705], ["O", 0.4835, 0.4211, 0.9216], ["O", 0.9618, 0.4173, 0.7672], ["Ti", 0.9282, 0.6514, 0.5168], ["O", 0.9533, 0.9853, 0.3729], ["Be", 0.4209, 0.8097, 0.9185], ["O", 0.7515, 0.9495, 0.8122], ["O", 0.7202, 0.3566, 0.5581], ["Be", 0.2968, 0.6408, 0.3172], ["O", 0.5832, 0.8394, 0.4297], ["O", 0.8246, 0.5834, 0.3775], ["O", 0.3151, 0.1863, 0.6189], ["Ti", 0.2843, 0.4226, 0.1801], ["Ti", 0.816, 0.0695, 0.7105], ["Ti", 0.4367, 0.5881, 0.5332], ["Be", 0.915, 0.8854, 0.4901], ["O", 0.4602, 0.9971, 0.5671], ["O", 0.4412, 0.4415, 0.4887], ["O", 0.5419, 0.207, 0.2324], ["Ti", 0.9846, 0.2471, 0.8293], ["O", 0.2574, 0.52, 0.0519], ["Ti", 0.1927, 0.7842, 0.5394], ["Ti", 0.6394, 0.4665, 0.9526], ["O", 0.8685, 0.7295, 0.7351], ["O", 0.1891, 0.0552, 0.8101], ["O", 0.6079, 0.6217, 0.5152], ["O", 0.0904, 0.6579, 0.9146], ["O", 0.0618, 0.6461, 0.1634], ["O", 0.7072, 0.3988, 0.8158], ["O", 0.22, 0.0157, 0.1967], ["O", 0.5556, 0.8317, 0.8647], ["Ti", 0.4224, 0.8952, 0.4505], ["Be", 0.1932, 0.1539, 0.7053], ["O", 0.8005, 0.7935, 0.9617], ["O", 0.5861, 0.5656, 0.0865], ["O", 0.7796, 0.1739, 0.1883], ["O", 0.6116, 0.8378, 0.0892], ["O", 0.8152, 0.7832, 0.4912], ["Ti", 0.1187, 0.4459, 0.703], ["O", 0.9118, 0.0944, 0.8623], ["Be", 0.6717, 0.7692, 0.5201], ["O", 0.9068, 0.9923, 0.5952], ["Ti", 0.4984, 0.1571, 0.6441], ["O", 0.8775, 0.2345, 0.6961], ["O", 0.92, 0.9499, 0.1009], ["Ti", 0.8792, 0.9405, 0.9449], ["O", 0.5626, 0.2184, 0.4808], ["O", 0.5134, 0.0351, 0.7766], ["O", 0.7093, 0.3448, 0.0559], ["O", 0.4341, 0.5779, 0.7063], ["Ti", 0.7242, 0.7679, 0.8044], ["O", 0.0562, 0.6023, 0.6533], ["O", 0.6824, 0.1282, 0.6371], ["Ti", 0.6049, 0.8541, 0.2567], ["O", 0.2311, 0.4898, 0.7996], ["Ti", 0.8107, 0.395, 0.692], ["O", 0.2204, 0.2801, 0.141], ["O", 0.4351, 0.6383, 0.3439], ["O", 0.4174, 0.9293, 0.0152], ["O", 0.2756, 0.7348, 0.2023], ["O", 0.4389, 0.9088, 0.2685], ["Ti", 0.6313, 0.1962, 0.0974], ["Ti", 0.7034, 0.6936, 0.0713], ["Ti", 0.4878, 0.3054, 0.3597], ["Ti", 0.941, 0.563, 0.2453], ["O", 0.4426, 0.4257, 0.2185], ["Be", 0.1634, 0.5254, 0.4361], ["O", 0.1666, 0.4072, 0.5386], ["O", 0.1042, 0.1952, 0.3773], ["O", 0.3498, 0.8626, 0.8014], ["O", 0.6879, 0.6219, 0.8984], ["O", 0.6329, 0.436, 0.3381], ["Ti", 0.1811, 0.6748, 0.0579], ["Ti", 0.188, 0.905, 0.8478], ["O", 0.1026, 0.1468, 0.5894], ["O", 0.1592, 0.8073, 0.7072], ["Ti", 0.2173, 0.2478, 0.4996], ["O", 0.0318, 0.5743, 0.4083], ["O", 0.6509, 0.6914, 0.2507]]}, "run_times": ["r²SCAN and HSE06 on the channel's crystal in our DFT code (8 atoms): 8 s on 16 vCPUs (Intel Xeon).", "melt and quench of the insulator on the channel with PET-MAD, 10 runs (278 atoms): 843 to 2,107 s each on 16 vCPUs (AMD EPYC, Intel Xeon).", "r²SCAN relaxation of the stack in our DFT code, 10 runs (374 atoms): 206 to 611 s each on 16 vCPUs (AMD EPYC, Intel Xeon).", "melt, quench and vibrations of the glass with PET-MAD, on its energy's gradient, 6 runs (112 atoms): 4,321 to 5,025 s each on 4 vCPUs (AMD EPYC).", "r²SCAN relaxation of the glass in our DFT code, 6 runs (112 atoms): 173 to 954 s each on 16 vCPUs (AMD EPYC, Intel Xeon).", "levels of the glass in our DFT code, once with HSE06 and twice with dielectric-dependent PBE0, 6 runs (112 atoms): 265 to 549 s each on 16 vCPUs (AMD EPYC)."]}